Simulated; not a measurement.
{"formula": "Ta2NiZn3", "space_group": "P6_3/mmc", "property": "plasma frequency and Fermi velocity", "method": {"name": "r²SCAN", "program": "The DFT code and BoltzTraP2 26.3.1", "known_error": "In our tests on 28 metals, its plasma frequencies missed the measured ones by 13% in the median and were mostly too high, most of all in the magnets Fe and FeSn, at 1.7 and 2.6 times the measured."}, "notes": ["BoltzTraP2 interpolated the bands from 1596 irreducible k-points. The sums over the Fermi surface are at 300 K, without spin–orbit coupling. The plasma frequency is Drude's, unscreened. All electrons are taken to have one mean free path λ, which isn't calculated. Correlations that make electrons heavier are left out.", "These are the figures of the magnetic order that is given, and can change much with that order."], "caution": "The crystal's structure or ground state is in some doubt; see the notes after the results.", "structure": {"cell": {"a": 4.944, "c": 7.964}, "sites": [["Ta", "4f", "1/3", "2/3", 0.0628], ["Ni", "2a", 0, 0, 0], ["Zn", "6h", 0.8316, 0.6632, 0.25]], "relaxed_in": "r²SCAN", "starting_structure": "a calculated one from the Alexandria database"}, "values": {"plasma_frequency_eV": 3.11, "rms_fermi_velocity_1e5_m_per_s": 2.87, "resistivity_times_mean_free_path_1e-16_ohm_m2": 16.8, "lowest_plasma_frequency_eV": 3.05, "highest_plasma_frequency_eV": 3.21, "resistivity_times_mean_free_path_along_best_axis_1e-16_ohm_m2": 15.1, "resistivity_times_mean_free_path_along_worst_axis_1e-16_ohm_m2": 17.8, "spin_polarisation_of_current_percent": 36}, "ground_state": {"method": "r²SCAN", "program": "dft", "energy_above_hull_meV_per_atom": 40, "magnetic_order": "ferromagnetic"}, "notes_on_the_results": {"notes": ["The plasma frequency is 3.05 eV in the ab plane and 3.21 along c, with a root mean square of 3.11.", "The resistivity times λ is 17.8 × 10⁻¹⁶ Ω m² in the ab plane and 15.1 along c, with a harmonic mean of 16.8.", "The mean plasma frequency is 2.56 eV for the majority spin and 1.76 eV for the minority spin, which add in squares. In these sums the two spins have 0.23 and 0.40 states per eV and atom, with root-mean-square velocities of 3.89 and 2.05 × 10⁵ m/s. With one relaxation time, the current's spin polarisation is 36%, in favour of the majority spin.", "The remaining notes are on the crystal's structure and ground state.", "DFT often gives a metal weak moments that the real one lacks, so this one's may not be real."]}, "run_times": {"this_property": ["r²SCAN single point with band energies, 11 runs (12 atoms, 800 k-points, spin-polarised): from 17 s (bands at 56 k-points) to 52 s (bands at 320 k-points) on 16 vCPUs, summing to 6.7 min.", "BoltzTraP2, band interpolation and Boltzmann transport, 5 runs (12 atoms, 17 bands): from 6 s (105 irreducible k-points) to 34 s (1,596 irreducible k-points) on 4 vCPUs (AMD EPYC), summing to 70 s.", "Together these used 1.9 vCPU-hours."]}}